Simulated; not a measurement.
{"formula": "BaNiRuGe2", "space_group": "I-4m2", "property": "relaxed structure and formation energy", "method": {"name": "r²SCAN", "program": "dft", "known_error": "On alloys and other crystals with few anions or none in our tests, it missed measured formation enthalpies by 0.05 eV per atom and volumes by 1.5% on average. Its competing phases and elements may have used any of our builds. Put on one zero, their energies agreed within 0.13 meV per atom in nine of ten, but about one magnetic run in fifty ended in another state."}, "notes": ["A learned potential took the relaxation's first steps, and DFT finished it. No distortion of lower symmetry was looked for, except any that an order of spins or orbitals brings, so the crystal may be unstable against one.", "The hull is built from a list of measured and predicted phases of these elements, in the same method. Most of those were relaxed by a learned potential and then loosely by DFT, which in a few left the potential's cell as it was.", "In our tests the cohesive energies of 22 transition metals missed by 0.4 eV per atom on average, and a compound carries its elements' errors in proportion.", "The states at the Fermi level are averaged over about 0.1 eV.", "Our list of phases has no other structure of this formula, so none was compared."], "structure": {"cell": {"a": 4.058, "c": 12.636}, "sites": [["Ba", "2a", 0, 0, 0], ["Ni", "2c", 0, 0.5, 0.25], ["Ru", "2d", 0, 0.5, 0.75], ["Ge", "4e", 0, 0, 0.3495]], "relaxed_in": "r²SCAN", "before_relaxation": {"source": "a calculated one from the Alexandria database", "space_group": "I-4m2", "cell": {"a": 4.116, "c": 12.503}, "sites": [["Ba", "2a", 0, 0, 0], ["Ni", "2c", 0, 0.5, 0.25], ["Ru", "2d", 0, 0.5, 0.75], ["Ge", "4e", 0, 0, 0.3513]]}}, "values": {"formation_energy_eV_per_atom": -0.521, "energy_above_hull_meV_per_atom": 9, "cohesive_energy_eV_per_atom": 4.67, "band_gap_eV": 0.0, "states_at_fermi_level_per_eV_per_atom": 0.27, "unenhanced_sommerfeld_coefficient_mJ_per_K2_per_mol_of_atoms": 0.65, "density_g_per_cm3": 7.06, "volume_Å3_per_atom": 20.8, "magnetic_order": "none", "dimensions_of_bonding": 3, "is_polar": false, "nearest_neighbours_Å": {"Ni–Ge": 2.39, "Ru–Ge": 2.39, "Ba–Ge": 3.44}, "neighbours": {"Ba": "8 Ge at 3.44 Å, 4 Ni at 3.75 Å, 4 Ru at 3.75 Å and 4 Ba at 4.06 Å", "Ni": "4 Ge at 2.39 Å, 4 Ru at 2.87 Å and 4 Ba at 3.75 Å", "Ru": "4 Ge at 2.39 Å, 4 Ni at 2.87 Å and 4 Ba at 3.75 Å", "Ge": "2 Ni at 2.39 Å, 2 Ru at 2.39 Å and 4 Ba at 3.44 Å"}, "shortest_distances_of_other_pairs_Å": {"Ge–Ge": 3.8}, "lowest_mixture_of_other_formulas": [{"formula": "BaNi2Ge2", "space_group": "Cmcm", "share_of_atoms": 0.5, "formation_energy_eV_per_atom": -0.522, "structure_is_by_analogy": true}, {"formula": "BaRu2Ge2", "space_group": "Fddd", "share_of_atoms": 0.5, "formation_energy_eV_per_atom": -0.538, "structure_is_from": "the Materials Project"}], "energy_above_that_mixture_meV_per_atom": 9}, "notes_on_the_results": {"notes": ["The formation energy is relative to bcc Ba, ferromagnetic fcc Ni, hcp Ru and diamond Ge.", "No lower state came from starting with parallel or opposed spins.", "Its electrons could fill whole bands, but these overlap the next by at least 1.04 eV."]}, "run_times": {"relaxation_and_ground_state": ["The learned potential PET-OMat, first guess at the structure, which DFT may not use (5 atoms): 15 s on 4 vCPUs (AMD EPYC).", "r²SCAN single point, 8 runs: from 8 s (5 atoms, 288 k-points, light settings) to 31 s (10 atoms, 144 k-points, spin-polarised, light settings) on 4 vCPUs (AMD EPYC), summing to 2.0 min.", "r²SCAN single point (10 atoms, 144 k-points, spin-polarised, light settings): 12 s on 16 vCPUs (AMD EPYC).", "r²SCAN relaxation (5 atoms, 400 k-points, 5 steps): 16 s on 4 vCPUs (AMD EPYC).", "r²SCAN single point with band energies (5 atoms, 400 k-points, bands at 184 k-points): 24 s on 4 vCPUs (AMD EPYC).", "Together these used 15 vCPU-minutes."]}}